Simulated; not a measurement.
{"material": "amorphous B₀.₉Al₀.₁O₁.₅ on Ge", "family": "amorphous insulators on silicon, germanium and other cubic channels", "design": {"channel": "Ge", "host": "B", "guest": "Al", "share": 0.1, "nitrogen": 0}, "what": "band alignment of amorphous B₀.₉Al₀.₁O₁.₅ and Ge(001), as the mean of 10 stacks", "method": "A stack is periodic, with two abrupt interfaces on Ge(001), and has no native oxide, interlayer, hydrogen or fixed charge. The insulator has just enough extra anions to take the electrons of the faces' cut bonds. The insulator was melted and quenched between the faces by the learned potential PET-MAD, with every mass set to 25 u, under restraints that keep the channel whole, its back bonds free of anions, the anions apart and the film unpolarised. Then r²SCAN relaxed it for up to about eight steps at one k-point, with the channel's inner planes held, and lined up the two sides by the potentials at their atoms. The insulator's edges are medians over 6 cells of the glass alone, which PET-MAD quenched and r²SCAN relaxed. They are from PBE0 with 1/ε∞ of exact exchange, in one snapshot of PET-MAD's zero-point and 300 K vibrations. The channel's edges are HSE06's at r²SCAN's lattice, with the valence edge raised as spin–orbit coupling raises r²SCAN's. The code is our DFT code, but for the channel's lattice and spin–orbit shift and the glass's ε∞, which are VASP's. The optical permittivity is from r²SCAN in VASP.", "check_against_measurements": {"summary": "This method failed its check, against internal photoemission from one group on 12 channels and photoemission from seven groups on silicon. Between channels, a change in the insulator's conduction edge over the channel's valence edge was 0.68 eV off (root mean square), where 0.5 was allowed and predicting no change gives 0.70. A change of insulator was 0.69 eV off for electrons, against 0.64, and 0.87 for holes, against 0.92. Without silica, both were about twice as far off as predicting no change. Against internal photoemission, the conduction edges of insulators other than silica lay 0.5 eV too low on silicon, on average, and 0.5 eV too high on germanium. Barriers for holes were 0.7 eV too high on average, and Al₂O₃'s and HfO₂'s on silicon 0.9 to 2.3 eV too high. Nine of the alloy channels weren't compared, SiGe among them. The channel's gap, which the barrier for electrons subtracts, is unchecked, as are the density, the permittivity and the bonds.", "properties": {}}, "caveats": ["The potential feels no long-range field, and it sets where the ions near the interface end up, and so the interface's dipole. Melting eight pairs again in r²SCAN moved their mean barriers by up to 0.7 eV, and the standard errors leave that out.", "A stack has a gap if r²SCAN gives it over 0.3 eV at its one k-point. The others are averaged in, and the mean is unsound if they are the majority.", "By our own rule, a cell is partly crystallised if its cations' strongest Bragg peak is over half a perfect crystal's. Glassy ones have 0.15 to 0.4 of it, and some lie between.", "The hybrid's gaps of these glasses can miss those of real films by about 2 eV either way. Silica's is 9.9 eV against a measured 8.9 (Afanas'ev and Stesmans, 2000)."], "percent_of_stacks_with_a_gap": 50.0, "channel_gap_ev": 0.618, "values": {"electron_barrier_ev": 5.152, "hole_barrier_ev": 4.262, "insulator_gap_ev": 10.032, "density_g_cm3": 1.621, "optical_permittivity": 1.967}, "standard_errors_of_sampling": {"electron_barrier_ev": 0.248, "hole_barrier_ev": 0.313, "insulator_gap_ev": 0.179, "density_g_cm3": 0.038, "optical_permittivity": 0.021}, "standard_deviation_between_stacks_ev": 0.77, "with_the_glass_edges_from": {"r2scan": {"electron_barrier_ev": 4.06, "hole_barrier_ev": 1.445}, "hse06": {"electron_barrier_ev": 4.228, "hole_barrier_ev": 2.354}, "dielectric_dependent_pbe0_at_rest": {"electron_barrier_ev": 5.353, "hole_barrier_ev": 4.581}}, "partly_crystallised_but_counted_with_the_rest": {"stacks": "0 of 10", "cells_of_the_glass": "0 of 6"}, "definitions": "The barrier for holes is the channel's valence edge less the insulator's, and that for electrons is the insulator's conduction edge less the channel's. By our own rule, the glass's valence edge passes over one filled level for every 20 anions, which in oxides usually puts it 0.2 to 0.7 eV under the highest, and with nitrogen can put it further. Its conduction edge passes over up to as many empty levels that are spread over fewer than ten atoms.", "run_times": ["r²SCAN and HSE06 on the channel's crystal in our DFT code (8 atoms): 44 s on 16 vCPUs (Intel Xeon).", "melt, quench and vibrations of the glass with PET-MAD, 6 runs (130 atoms): 1,109 to 1,446 s each on 4 vCPUs (Intel Xeon).", "r²SCAN relaxation of the glass in our DFT code, 6 runs (130 atoms): 233 to 2,054 s each on 16 vCPUs (AMD EPYC, Intel Xeon).", "levels of the glass in our DFT code, once with HSE06 and twice with dielectric-dependent PBE0, 6 runs (130 atoms): 219 to 491 s each on 16 vCPUs (AMD EPYC, Intel Xeon).", "melt and quench of the insulator on the channel with PET-MAD, 10 runs (264 atoms): 1,497 to 3,263 s each on 16 vCPUs (AMD EPYC).", "r²SCAN relaxation of the stack in our DFT code, 10 runs (264 atoms): 320 to 585 s each on 16 vCPUs (AMD EPYC, Intel Xeon)."]}